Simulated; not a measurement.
{"compound": "Lu(C2H12B2N)3(thf)", "formula": "C10H44B6LuN3O", "g_per_mol": 462.3, "ligands_with_charges_guessed_from_their_bond_lengths": {"C2H12B2N": "[BH3-][N+]([BH3-])(C)C, bound 1 by 2 B and 3 H, 2 by 2 B and 4 H", "thf": "C1CCOC1, bound by 1 O"}, "crystal": "The start is a measured structure (at 193 K, Scott R. Daly et al., 2012, doi:10.1021/ic201852j; COD 4329590). As it's used here, it's in P2_1/c and is made of molecules, with 4 C10H44B6LuN3O in a primitive cell.", "method": "Plane-wave PAW DFT in VASP 6.6.1, at 520 eV, without spin–orbit coupling. rev-vdW-DF2 relaxed the crystal, with its cell and in its starting symmetry unless a mode at Γ proved clearly unstable, and the free molecule. r²SCAN-D4, r²SCAN+rVV10 and, in all but the dearest crystals, PBE0-D4 are single points on those structures. The compound is taken to stay this crystal and to evaporate whole: melting, other crystal forms, the loss of a ligand and decomposition weren't calculated, so a value doesn't show that it can be sublimed. Each molecule is in a cube that keeps it over 9 Å from its images, with a dipole correction. The crystal's k-mesh is 2×2×1 for its energies, in a primitive cell of 10.4×10.7×19.0 Å, and repeats over at least 10.5 Å for its relaxation. PBE0's exact exchange is cut off at 7 Å in both phases. No larger or smaller molecule was tried in the vapour. Every method shares rev-vdW-DF2's harmonic vibrations. The crystal has no thermal expansion or disorder, which overstates the entropy of sublimation and the pressure. The gas is ideal, with one conformer and any mirror image. Above its melting point the real pressure is the liquid's, which is lower. The vibrations come from finite differences, of 0.007 Å in the gas and 0.007 Å in the crystal, in a cell of 260 atoms at one k-point, with Phonopy and no dipole–dipole correction. Imaginary modes count as real, and none as under 8 cm⁻¹. By our own approximation, each group that can turn has a weak further spring, so that its entropy tends to a free rotor's and doesn't grow without limit.", "known_errors": ["In a check against measurements, rev-vdW-DF2 met our marks for enthalpies and temperatures, but missed our mark for changes between like compounds. They're mostly halides, carbonyls, cyclopentadienyls and β-diketonates, with no amide or alkoxide. Some vibrations, single points and gases' shapes were redone after its first scores.", "On 69 measured crystals the enthalpy's mean error was 13% in rev-vdW-DF2, 13% in r²SCAN-D4, 19% in r²SCAN+rVV10 and 11% in PBE0-D4, with biases of +8%, +3%, +17% and +3%. Part of that is the measurements', as two of one compound differ by 13% on average, in the 39 that have several. In rev-vdW-DF2 the change between 92 like pairs was off by 14 kJ/mol (81% of its mean size), with the right sign in 40 of the 53 changes of 10 kJ/mol or more.", "On 29, the kelvins at which a measured pressure is reached were off by 8%, 12%, 8% and 12%, in that order of methods, and the pressures by a mean 1.0, 1.6, 1.0 and 1.7 powers of ten. For the 16 metal-organics, hypothetical packings included, log10 of the calculated pressure over the measured one averaged +1.2, +1.9, +0.1 and +2.4, and 9 M(acac)3's entropies of sublimation were 12 to 20% too high, which r²SCAN+rVV10's high enthalpies offset.", "Hypothetical packings were off by 24% in 25 enthalpies and 15% in 6 temperatures, in rev-vdW-DF2. The worst temperature, ZrBr4's, was off by -44%.", "A second DFT program, our DFT code, repeated 44 early crystals' static energies on the same structures. It differed by a mean 1.5% in r²SCAN+rVV10, but was always lower in rev-vdW-DF2: by 4 to 7% for compounds with carbon, and by up to 18% for halides.", "In small crystals, 680 eV (six tested) or finer grids (five) moved the static energies by 0.6% at most. Another 3 Å on the least vacuum and the mesh's least repeat (eleven) moved them by up to 0.3%, or 2% in SbI3. A larger cell for the vibrations moved six crystals' entropies by up to 1.6%, and their lowest optical modes by up to 7%, but in 39 whose first cell had forces of over 0.04 eV/Å it moved the entropy by up to 6%, and in 17 of those a low mode by 10 to 58%. ", "For a random 30 early molecules of over 35 atoms, a longer search of the gas's shapes, from another seed, gained at most 0.6 kJ/mol (0.3% of the static energy). "], "spin": {"net_unpaired_electrons": "0", "about": "No other spin of the crystal's own molecule was calculated. The 4f shell of Lu is held in the core, and isn't counted."}, "sublimation": [{"change": "Lu(C2H12B2N)3(thf), crystal → Lu(C2H12B2N)3(thf), gas", "static_energy_kJ_per_mol": {"rev-vdW-DF2": 159.4, "r²SCAN-D4": 132.0, "r²SCAN+rVV10": 154.1, "PBE0-D4": 127.5, "range": "31.9 kJ/mol, 22% of their mean size"}, "enthalpy_at_298_K_kJ_per_mol": {"rev-vdW-DF2": 156.4, "r²SCAN-D4": 129.0, "r²SCAN+rVV10": 151.1, "PBE0-D4": 124.5, "range": "31.9 kJ/mol, 23% of their mean size"}, "entropy_at_298_K_and_1_bar_J_per_mol_K": 246, "zero_point_change_kJ_per_mol": -1.7}], "vapour_pressure_over_the_crystal": {"°C": [25, 200, 250, 300], "log10_Pa": {"r²SCAN-D4": [-4.7, 3.6, 4.9, 6.0], "r²SCAN+rVV10": [-8.6, 1.1, 2.7, 4.0], "PBE0-D4": [-3.9, 4.0, 5.3, 6.4]}, "K_at_which_it_is_133_Pa_(1_Torr)": {"rev-vdW-DF2": 523, "r²SCAN-D4": 429, "r²SCAN+rVV10": 504, "PBE0-D4": 414, "range": "109 K, 23% of their mean size"}}, "parts_of_the_first_static_energy_kJ_per_mol": {"parting_the_rigid_molecules_in_rev-vdW-DF2": 165.8, "their_relaxing_in_the_gas_in_rev-vdW-DF2": -6.3, "the_D4_term_of_r²SCAN-D4": 83.7, "the_D4_term_of_PBE0-D4": 131.5}, "in_rev-vdW-DF2": {"mean_bonds_Å": {"measured": {"Lu–O": 2.328, "Lu–B": 2.815}, "relaxed_crystal": {"Lu–O": 2.313, "Lu–B": 2.783}, "gas": {"Lu–O": 2.349, "Lu–B": 2.77}}, "crystal": {"density_g_per_cm3": 1.453, "short_contacts_between_molecules_Å": {"H···H": 2.17, "C···H": 2.81, "B···H": 2.96}, "lowest_optical_modes_at_Γ_cm-1": "28 29 30 33 37 38 42 42 43 46 49 50", "space_group": "P2_1/c", "hall_symbol": "-P 2ybc", "cell_Å_and_degrees": [10.414, 10.729, 19.015, 90.0, 95.942, 90.0], "fractional_sites": "Lu 0.7554 0.1548 0.1117; O 0.7024 0.9742 0.0489; N 0.7743 0.3644 0.9718; N 0.5105 0.2386 0.2003; N 0.0216 0.0421 0.2064; C 0.6206 0.8760 0.0761; C 0.7852 0.9162 0.9994; C 0.6534 0.7560 0.0390; C 0.7911 0.7800 0.0205; C 0.8520 0.3858 0.9115; C 0.6588 0.4462 0.9626; C 0.3838 0.2988 0.1795; C 0.5247 0.2187 0.2781; C 0.0903 0.0911 0.2733; C 0.0926 0.9317 0.1834; B 0.8605 0.3950 0.0441; B 0.7309 0.2246 0.9751; B 0.5216 0.1102 0.1604; B 0.6227 0.3246 0.1784; B 0.8780 0.0066 0.2181; B 0.0114 0.1451 0.1470; H 0.5195 0.9053 0.0651; H 0.6470 0.8707 0.1336; H 0.8788 0.9642 0.0055; H 0.7385 0.9307 0.9453; H 0.5866 0.7422 0.9907; H 0.6469 0.6741 0.0733; H 0.8610 0.7661 0.0676; H 0.8211 0.7205 0.9781; H 0.7929 0.3683 0.8611; H 0.9348 0.3219 0.9166; H 0.8887 0.4820 0.9129; H 0.5951 0.4189 0.9151; H 0.6900 0.5433 0.9572; H 0.6059 0.4383 0.0095; H 0.3049 0.2382 0.1932; H 0.3733 0.3137 0.1221; H 0.3788 0.3892 0.2066; H 0.4453 0.1596 0.2931; H 0.5251 0.3092 0.3053; H 0.6170 0.1712 0.2931; H 0.1905 0.1152 0.2650; H 0.0909 0.0203 0.3152; H 0.0405 0.1753 0.2891; H 0.1919 0.9578 0.1745; H 0.0425 0.8959 0.1338; H 0.0958 0.8589 0.2244; H 0.9673 0.3505 0.0422; H 0.8611 0.5068 0.0560; H 0.6912 0.1813 0.9179; H 0.4356 0.0378 0.1705; H 0.6196 0.4298 0.2016; H 0.8711 0.9280 0.2637; H 0.1149 0.1851 0.1338; H 0.8066 0.3462 0.0929; H 0.6427 0.2197 0.0144; H 0.8246 0.1637 0.0018; H 0.5228 0.1311 0.0965; H 0.6261 0.0632 0.1839; H 0.7270 0.2762 0.2021; H 0.6137 0.3252 0.1133; H 0.8233 0.1035 0.2337; H 0.8277 0.9667 0.1609; H 0.9557 0.0970 0.0924; H 0.9439 0.2311 0.1664"}, "gas": {"Lu(C2H12B2N)3(thf)": {"search": "The learned potential OrbMol-v2 relaxed 24 shaken starts, with any groups turned, and no other isomer tried. DFT relaxed the shape that it has in the crystal's start, and the potential's lowest. They ended within 0.3 kJ/mol.", "ligand_atoms_at_bonding_distance": "Lu has 6 B and 11 H and 1 O", "dipole_D": 5.33, "symmetry_within_0.3_Å": {"symmetry_number": 1, "is_chiral": true}, "lowest_modes_cm-1": "34 40 49 55 59 67 79 86 91 101 124 137", "structure_Å": "Lu 0.221 -0.089 -0.070; O -1.791 0.741 0.812; N 1.959 2.915 -0.436; N 1.673 -1.961 2.235; N -1.194 -1.692 -2.673; C -2.582 0.088 1.867; C -2.655 1.677 0.072; C -3.858 0.907 1.965; C -4.071 1.339 0.511; C 1.788 4.204 -1.150; C 3.084 3.045 0.525; C 2.446 -1.569 3.440; C 1.630 -3.443 2.143; C -0.563 -2.760 -3.490; C -2.534 -1.385 -3.229; B 2.244 1.754 -1.500; B 0.638 2.528 0.322; B 0.210 -1.369 2.321; B 2.353 -1.341 0.946; B -1.303 -2.152 -1.162; B -0.278 -0.404 -2.683; H -1.971 0.079 2.777; H -2.779 -0.949 1.546; H -2.470 1.532 -1.001; H -2.356 2.697 0.359; H -3.705 1.788 2.610; H -4.691 0.318 2.372; H -4.471 0.500 -0.082; H -4.749 2.197 0.403; H 1.635 5.018 -0.425; H 0.915 4.131 -1.810; H 2.681 4.408 -1.761; H 2.833 3.781 1.305; H 3.990 3.363 -0.012; H 3.271 2.069 0.990; H 1.954 -1.966 4.342; H 2.479 -0.473 3.499; H 3.473 -1.958 3.367; H 1.145 -3.857 3.040; H 2.652 -3.839 2.052; H 1.049 -3.727 1.255; H -0.455 -2.419 -4.531; H -1.182 -3.669 -3.453; H 0.430 -2.980 -3.077; H -2.438 -1.029 -4.266; H -3.000 -0.599 -2.620; H -3.166 -2.286 -3.197; H 1.462 1.872 -2.419; H 3.414 1.759 -1.841; H 0.134 3.452 0.931; H -0.393 -1.755 3.303; H 3.515 -1.664 0.821; H -1.983 -3.149 -1.017; H -0.102 0.046 -3.792; H 2.070 0.670 -0.902; H 0.912 1.627 1.129; H -0.151 2.096 -0.530; H 0.299 -0.138 2.319; H -0.401 -1.746 1.315; H 1.720 -1.731 -0.049; H 2.250 -0.118 1.052; H -0.154 -2.358 -0.770; H -1.803 -1.211 -0.543; H -0.832 0.456 -1.973; H 0.801 -0.722 -2.167"}}}, "run_times": ["r²SCAN single point on a molecule, to choose its spin, in VASP (65 atoms): 253 s on 16 vCPUs (AMD EPYC).", "rev-vdW-DF2 relaxation of a crystal and its cell in VASP (260 atoms): 865 s on 32 vCPUs (AMD EPYC).", "rev-vdW-DF2 force constants of a crystal by finite differences in VASP, 10 runs (260 atoms): 2,379 to 4,150 s each on 32 vCPUs (AMD EPYC, Intel Xeon).", "phonons and free energies from the force constants, in Phonopy (260 atoms): 10 s on 4 vCPUs (AMD EPYC).", "single points on a crystal, up to r²SCAN+rVV10, in VASP (260 atoms): 1,089 s on 32 vCPUs (AMD EPYC).", "single points on a crystal, up to PBE0, in VASP (260 atoms): 2,984 s on 32 vCPUs (Intel Xeon).", "rev-vdW-DF2 single point on a molecule in its crystal's shape, in VASP (65 atoms): 263 s on 16 vCPUs (Intel Xeon).", "a search of a molecule's shapes, with the learned potential OrbMol-v2 (65 atoms): 111 s on 8 vCPUs (Intel Xeon).", "rev-vdW-DF2 relaxation of a molecule in VASP, 2 runs (65 atoms): 1,747 to 1,800 s each on 16 vCPUs (AMD EPYC).", "rev-vdW-DF2 force constants of a molecule by finite differences in VASP, 13 runs (65 atoms): 2,064 to 4,199 s each on 16 vCPUs (AMD EPYC, Intel Xeon).", "single points on a molecule, up to r²SCAN+rVV10, in VASP (65 atoms): 803 s on 16 vCPUs (AMD EPYC).", "single points on a molecule, up to PBE0, in VASP (65 atoms): 819 s on 16 vCPUs (AMD EPYC)."]}